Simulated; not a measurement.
{"formula": "TaRh2Au", "space_group": "P4/mmm", "property": "optical response and colour of a metal", "method": {"name": "r²SCAN", "program": "dft", "known_error": "In our tests on 21 metals, its reflectance near 633 nm missed the measured one by 4 percentage points in the median, but by 19 to 28 in copper, TiN and AuAl₂, and in an earlier test by 38 in VN."}, "notes": ["The spectrum is that of independent particles, without local fields or spin–orbit coupling. The free electrons' damping isn't calculated, but taken as 0.1 eV. The transitions between bands are smeared by 0.1 eV, and their lifetimes, which would smooth peaks and dips, are left out.", "A reflectance is a flat surface's at normal incidence, and the colour is that of its mirror reflection in daylight. They and ε are means over polarisations. The film is free-standing and has that mean ε, and the sunlight is AM1.5G. The sphere is far smaller than the wavelength, and a value for a range is a mean over photon energy.", "r²SCAN puts the filled d bands of Au too high, so any transitions from them begin too low, in a true metal by some tenths of an eV.", "The lowest plasmon is taken as the first energy at which ε₁ rises through zero with an ε₂ under 2, or under 5 if that zero is sharp. The strongest peak of energy loss can lie far higher. Over 8 eV ε₁ often grazes zero, so the plasmon can be many eV wide, and another zero could have counted. Its energy hasn't been tested against measurement."], "values": {"unscreened_plasma_energy_of_free_electrons_eV": 2.79, "least_unscreened_plasma_energy_over_polarisations_eV": 2.47, "polarisation_of_plasmon_and_onset": "across c", "lowest_plasmon_eV": 13.22, "interband_onset_eV": null, "reflectance_percent": {"450 nm": 63, "550 nm": 60, "633 nm": 59, "650 nm": 58}, "permittivity_at_633_nm": {"ε1": 24, "ε2": 37}, "interband_ε2": {"0.5 eV": 13, "0.75 eV": 20, "1 eV": 30, "1.25 eV": 38, "1.5 eV": 34, "2 eV": 38, "3 eV": 34, "5 eV": 8.0}, "colour_CIELAB": {"L*": 82, "a*": 0, "b*": -3, "C*": 3}, "sunlight_absorbed_by_an_opaque_piece_percent": 41, "daylight_through_a_10_nm_film_percent": 10, "width_of_hyperbolic_range_eV": 0.0, "absorption_of_a_small_sphere_in_water_um2_per_um3": {"400 to 700 nm": 6.2, "700 to 1350 nm": 2.3}, "mean_interband_ε2_from_800_to_2500_nm": 28}, "structure": {"cell": {"a": 4.056, "c": 3.71}, "sites": [["Ta", "1a", 0, 0, 0], ["Rh", "2e", 0, 0.5, 0.5], ["Au", "1c", 0.5, 0.5, 0]], "relaxed_in": "r²SCAN", "starting_structure": "a calculated one from the Alexandria database"}, "ground_state": {"method": "r²SCAN", "program": "dft", "energy_above_hull_meV_per_atom": 36, "magnetic_order": "none"}, "notes_on_the_results": {"notes": ["The free electrons' plasma energy is 2.79 eV (2.9 across c and 2.5 along c). The plasmon is given for light polarised across c, where the crystal conducts best. That polarisation's ε₁ first rises through zero at 0.42 eV, but with an ε₂ of 27 that is too damped to count as a plasmon. The lowest zero that is sharp, or has little loss, is the plasmon at 13.22 eV.", "Up to 8 eV, the mean ε₂ of the transitions between bands has local peaks of 38 at 1.3 eV and 44 at 2.5 eV. For light polarised across c, the ε₂ of the transitions between bands is already over 1 at 0.3 eV, the lowest energy that is looked at, so no onset is given. A clear window, in which it stays under 1 just above the plasmon, is looked for only where the plasmon lies under 5 eV.", "The absorption of a small sphere of it in water has no strong, clear peak between 0.5 and 5 eV, but rises to 54 μm² per μm³ by 5 eV. The sphere's plasmon needs ε₁ near −3.5 and a small ε₂.", "From 2.59 eV to 2.91 eV, ε₁ is negative for one polarisation and positive for another, and that is the widest of several such stretches. But to count as hyperbolic it has to be larger in size than ε₂ in both, and no such range is 0.05 eV wide. Within that stretch it comes nearest at 2.71 eV, where ε is 4.1 + 33i across c and −6.1 + 48i along c."]}, "run_times": {"this_property": ["r²SCAN single point with independent-particle optics (4 atoms, 972 k-points, 69 bands, k·p interpolation between the k-points): 54 s on 4 vCPUs (AMD EPYC)."]}}